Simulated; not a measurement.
{"formula": "CaZn4Si3", "space_group": "P4/mmm", "property": "Bader charges", "method": {"name": "r²SCAN, with Bader's analysis of the density", "program": "our DFT code", "known_error": "In our tests on over 100 crystals, our DFT code's and VASP's mean charges of an element differed by 0.01 e in the median, and by about 0.3 e at most, in perchlorates, where our DFT code's match a calculation with all the electrons."}, "notes": ["Sites are numbered by element in the order of the structure's list, and are given only where an element's atoms differ by 0.05 e or more.", "A Bader charge is not an oxidation state: in a salt it's usually smaller, and in an alloy it also counts how the atoms share the space.", "Our own script averages the atoms' charges, and gives any maximum of the density on a bond between two like atoms of a non-metal or metalloid to those atoms.", "Electrons between the atoms, as in an electride, count as an atom's unless the density has a maximum there."], "structure": {"cell": {"a": 4.23, "c": 7.788}, "sites": [["Ca", "1a", 0, 0, 0], ["Zn", "4i", 0, 0.5, 0.3195], ["Si", "1b", 0, 0, 0.5], ["Si", "2h", 0.5, 0.5, 0.1505]], "relaxed_in": "r²SCAN", "starting_structure": "a calculated one from the Alexandria database"}, "values": {"mean_charges_e": {"Ca": 1.41, "Zn": 0.17, "Si": -0.7}, "charges_of_unlike_sites_e": {"Si1": -0.63, "Si2": -0.73}, "mean_basin_volumes_Å3": {"Ca": 13.8, "Zn": 15.4, "Si": 21.2}}, "ground_state": {"method": "r²SCAN", "program": "our DFT code", "energy_above_hull_meV_per_atom": 71, "magnetic_order": "none"}, "run_times": {"this_property": ["Our DFT code, r²SCAN single point with Bader charges (8 atoms, 648 k-points): 21 s on 4 vCPUs (AMD EPYC)."]}}